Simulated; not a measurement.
{"formula": "TiAu6Al", "space_group": "C2/m", "property": "orbital make-up of the electronic states", "method": {"name": "r²SCAN, with Löwdin's projections of the states", "program": "our DFT code", "known_error": "In our tests on 61 crystals, our DFT code and VASP agreed within 0.05 eV on a centre and 1 point on a share nine times in ten, but another choice of orbitals often changes a share by 10 to 60% of itself, and typically moves a centre by 0.1 eV, or by 0.3 for an early metal's d and 0.7 for a metal's p."}, "notes": ["Our DFT code projects the states on free atoms' orbitals, made orthogonal by Löwdin's method, and our own script averages over energy, so counts and shares are approximate.", "A shell's centre is the mean energy of the middle 80% of its filled states, over all its element's atoms, and its marks are the means around their 10% and 90% points. Its count includes its share of the bonds, so a formally empty shell has one too.", "Energies are from the Fermi level, and states are counted down to −12 eV, or −17 for Ti 3d and Al 3p. A shell may have gaps between its marks, so its centre is a mean and needn't be a level. Weight in a distant band can pull a mark far out, and the centre too.", "Densities of states are of both spins, and are converged to about 5%, except beside narrow peaks and in dips. Those at the Fermi level are averaged over about 0.1 eV, so beside a steep edge they take in its tail.", "The rest of the states lies in shells that aren't named, such as most elements' outer s, or in no orbital, as between the atoms. Most metals' empty p shells aren't projected on, so their neighbours' counts and shares take in part of that weight.", "These states are calculated without spin–orbit coupling, which would split Au 5d."], "caution": "The crystal's structure or ground state is in some doubt; see the notes after the results.", "structure": {"cell": {"a": 9.032, "b": 4.208, "c": 7.822, "beta": 115.17}, "sites": [["Ti", "2a", 0, 0, 0], ["Au", "4i", 0.2342, 0, 0.3708], ["Au", "4i", 0.2512, 0, 0.8733], ["Au", "4i", 0.4944, 0, 0.2539], ["Al", "2c", 0, 0, 0.5]], "relaxed_in": "r²SCAN", "starting_structure": "a calculated one from the Alexandria database"}, "values": {"filled_shells": {"Ti 3d": {"electrons_per_atom": 2.9, "centre_eV": -2.25, "lower_mark_eV": -6.3, "upper_mark_eV": -0.3}, "Au 5d": {"electrons_per_atom": 9.7, "centre_eV": -5.11, "lower_mark_eV": -7.0, "upper_mark_eV": -3.1}, "Al 3p": {"electrons_per_atom": 2.6, "centre_eV": -4.4, "lower_mark_eV": -8.1, "upper_mark_eV": -0.6}}, "states_at_the_fermi_level_per_eV_per_atom": 0.3, "mean_states_per_eV_per_atom_in_ranges_from_the_fermi_level": {"−1.5 to 0 eV": 0.38, "−0.3 to 0 eV": 0.29, "0 to 0.3 eV": 0.42, "0 to 1.5 eV": 0.71}, "shares_at_the_fermi_level_percent": {"Ti 3d": 51, "Au 5d": 17, "Al 3p": 10, "the rest": 23}, "states_at_the_fermi_level_per_eV_per_atom_of_its_element": {"Ti 3d": 1.21, "Au 5d": 0.067, "Al 3p": 0.23}}, "ground_state": {"method": "r²SCAN", "program": "our DFT code", "energy_above_hull_meV_per_atom": 57, "magnetic_order": "antiferromagnetic", "kind_of_order_is_decided_in_this_method": false}, "notes_on_the_results": {"notes": ["Within 1.5 eV of the Fermi level the density of states, per eV and atom and averaged over about 0.1 eV, is highest (1.03) at +0.95 eV. It stays above half of that from +0.33 to +1.48 eV. Within 1.5 eV of the Fermi level it is lowest (0.26) at −0.10 eV.", "The remaining notes are on the crystal's structure and ground state.", "The magnetic order is undecided, since the lowest states are too close to rank with confidence. Only some starts reach its moments, and DFT often gives such a metal moments that the real one lacks, so this one's may not be real."]}, "run_times": {"this_property": ["Our DFT code, r²SCAN single point with density of states (16 atoms, 175 k-points, 1,260-point k-mesh for the density of states, spin-polarised): 5.5 min on 16 vCPUs (AMD EPYC)."]}}